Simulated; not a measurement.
{"formula": "Na2NpMoO6", "space_group": "P2_1/c", "property": "refractive index and optical absorption", "method": {"name": "r²SCAN by independent particles, moved to HSE06's gap, without excitons, local fields, phonons or spin–orbit coupling", "program": "dft", "known_error": "We have no test on magnets, and in our tests on 54 other crystals with direct gaps over 1.2 eV, it missed the refractive index measured below the gap by 3% on average."}, "notes": ["Spin–orbit coupling, which is left out, splits a partly filled f shell, and may change the gap and this spectrum markedly.", "The onsets share the error of HSE06's gap. We have no test on such magnets, and in our tests on four magnetic dioxides of actinides HSE06 missed the measured gap by 0.3 eV on average.", "The remaining notes are on the crystal's structure and ground state.", "A partly filled 5f shell has several states in r²SCAN, and a calculation can end in one that is up to 0.1 eV per atom above the lowest, with another gap and another ranking of the magnetic orders.", "The ground state's moments on neptunium are the spins alone, without the orbital moments that spin–orbit coupling brings. The real moments on neptunium, and their order, may be quite different, or they may vanish.", "r²SCAN puts the filled 5f levels of neptunium too high and the empty ones too low, so the real gap may be much wider than r²SCAN's, as it was by 1.5 to 2 eV in our tests of three dioxides.", "With spin–orbit coupling a gap in r²SCAN is usually too narrow, so it needn't be nearer the real one than the gap without.", "r²SCAN can choose the wrong magnetic order, or give one to a crystal that really has none."], "caution": "Some of these results are doubtful; see the notes after them.", "structure": {"cell": {"a": 5.575, "b": 5.713, "c": 9.765, "beta": 125.12}, "sites": [["Na", "4e", 0.2397, 0.039, 0.7491], ["Np", "2a", 0, 0, 0], ["Mo", "2d", 0.5, 0, 0.5], ["O", "4e", 0.1757, 0.1881, 0.455], ["O", "4e", 0.2663, 0.7225, 0.4496], ["O", "4e", 0.359, 0.0282, 0.2683]], "relaxed_in": "r²SCAN", "starting_structure": "a calculated one from the Alexandria database"}, "values": {"refractive_index_at_long_wavelengths": 2.6, "electronic_permittivity": 6.76, "refractive_index_at_589_nm": 3.45, "refractive_index_at_589_nm_by_polarisation": {"at 7° from c": 2.9, "along b": 3.39, "nearly perpendicular to the bc plane": 4.1}, "birefringence_at_long_wavelengths": 0.085, "birefringence_at_589_nm": 1.2, "abbe_number": null, "onset_of_direct_absorption_at_1_per_μm_eV": 1.74, "onset_above_band_gap_eV": 0.03, "onset_of_direct_absorption_at_10_per_μm_eV": 1.88, "direct_absorption_at_589_nm_per_μm": 28, "efficiency_of_an_ideal_solar_cell_0.5_μm_thick_by_direct_absorption_percent": 27.5}, "ground_state": {"method": "r²SCAN", "program": "dft", "energy_above_hull_meV_per_atom": 138, "magnetic_order": "antiferromagnetic"}, "notes_on_the_results": {"notes": ["Every transition is moved up by 1.15 eV, which makes the least direct gap 1.71 eV, as in HSE06. That is also its band gap.", "The transition across r²SCAN's least direct gap is weak: its Kane energy 2|p|²/m is 0.11 eV, as a mean over polarisations. The first transition at that point whose mean Kane energy is 1 eV or more lies 2.89 eV higher.", "Some polarisation reaches 1 per μm at 1.71 eV, and at 1.90 eV all of them do, a spread of 0.18 eV. The first polarisation lies at 8° from c and the last perpendicular to the bc plane, 81° apart.", "Up to 9 eV, the mean ε₂, smoothed by 0.1 eV, has peaks of 8.7 at 2.2 eV, 0.57 at 3.6 eV and 10 at 4.9 eV.", "Light of 589 nm lies above the direct gap, so the index there is the real part of a complex one, which we haven't tested and which can change fast with the wavelength. The mean index doesn't rise from 656 nm to 486, where it is 3.70 and 2.38, so it has no Abbe number.", "Sunlight (AM1.5G) offers 22.2 mA/cm² above the band gap of 1.71 eV, of which a film 500 nm thick on a mirror, with no reflection at its front, absorbs 21.1. With only the radiative loss of a perfect absorber with that gap, a film's efficiency would be 27.5%. That is as uncertain as the absorption near the edge.", "The shift exceeds the gap that it corrects, so the strength of the absorption near the edge is uncertain. Where that absorption is strong, the index is uncertain too, even at long wavelengths. In a magnet one shift for all transitions is crude, and those within an ion's own shell, which colour many such crystals, are missing. With Np, spin–orbit coupling could lower the edge by anything from almost nothing to about 1.2 eV, and no value from this spectrum is corrected for that. If p, d or f levels of Np form a band edge, spin–orbit coupling mixes them, which can brighten a weak or forbidden transition, though not one that parity forbids, and can shrink the spread between polarisations. r²SCAN misplaces the f levels of Np, so the transitions from or to them are unreliable.", "The remaining notes are on the crystal's structure and ground state.", "The ground state's band edges weren't searched for again with spin–orbit coupling, so its gap with that may be too wide."]}, "run_times": {"this_property": ["HSE06 single point with band energies, 2 runs (40 atoms, 18 k-points, bands at 9 k-points, spin-polarised): 21 to 27 min each on 32 vCPUs (Intel Xeon).", "PBEsol+U single point, 2 runs (40 atoms, 9 k-points, spin-polarised): 37 s to 7.8 min each on 4 vCPUs (Intel Xeon).", "PBEsol+U search for the lowest filling of the orbitals (40 atoms, 9 k-points, spin-polarised, light settings): 9.8 min on 4 vCPUs (Intel Xeon).", "r²SCAN single point with independent-particle optics (40 atoms, 80 k-points, 181 empty bands, k·p interpolation between the k-points, spin-polarised): 49 min on 32 vCPUs (Intel Xeon).", "r²SCAN single point with independent-particle optics (40 atoms, 80 k-points, 1 k-point for the optics, 118 empty bands, spin-polarised): 5.2 min on 16 vCPUs (AMD EPYC).", "Together these used 55 vCPU-hours."]}}